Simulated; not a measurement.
{"formula": "KBH4", "space_group": "P4_2/nmc", "property": "the cohesive energy, and the share of it that comes from correlation", "method": {"name": "AFQMC on cohesion, starting from the crystal as relaxed in r²SCAN", "program": "Our DFT code; VASP 6.6.1", "as_run": ["Our DFT code calculated the energy by auxiliary-field quantum Monte Carlo (AFQMC) for the structure that r²SCAN relaxed, in a supercell of 24 atoms at one k-point, with a basis made from PBEsol's orbitals. VASP carried it to the infinite crystal by the random-phase approximation (RPA) on Hartree–Fock orbitals."], "by_quantity": ["cohesive energy: AFQMC"], "in_general": "Auxiliary-field quantum Monte Carlo (AFQMC), without a constraint, in a supercell of up to 168 electrons, carried to the infinite crystal by Hartree–Fock and the random-phase approximation (RPA). It leaves out vibrations and spin–orbit coupling. Our DFT code does the random walk, with harder atomic datasets than a ground state's, at their own cutoff. VASP gives Hartree–Fock and the RPA. Our own scripts choose the supercells, extrapolate in the basis and the k-mesh, and add the parts.", "caveats": ["The error is judged from tests against measurements, the walk's noise and the supercell's shape.", "At room temperature it is cubic, with its BH₄ ions oriented at random. This is the ordered tetragonal form that it takes when cold."]}, "notes": ["Our DFT code calculated the energy by auxiliary-field quantum Monte Carlo (AFQMC) for the structure that r²SCAN relaxed, in a supercell of 24 atoms at one k-point, with a basis made from PBEsol's orbitals. VASP carried it to the infinite crystal by the random-phase approximation (RPA) on Hartree–Fock orbitals.", "The error is judged from tests against measurements, the walk's noise and the supercell's shape. Much of it cancels between two forms of one formula, whose corrections have differed by about 0.02 eV per atom in our runs. The walk had 182 orbitals, and was carried to a complete basis by walking with more for each electron in a cell of 12 atoms."], "caution": "Some of these results are doubtful; see the notes after them.", "structure": {"origin_choice": 2, "cell": {"a": 4.676, "c": 6.555}, "sites": [["K", "2a", 0.75, 0.25, 0.75], ["B", "2b", 0.75, 0.25, 0.25], ["H", "8g", 0.25, 0.5362, 0.6423]], "relaxed_in": "r²SCAN", "starting_structure": "a measured one, of the deuterated compound, from the Crystallography Open Database"}, "values": {"cohesive_energy_by_AFQMC_in_eV_per_atom": 3.16, "correction_by_AFQMC_to_the_cohesive_energy_in_eV_per_atom": -0.03, "share_of_the_cohesive_energy_that_comes_from_correlation_in_%": 22}, "notes_on_the_results": {"notes": ["Cohesive energy by AFQMC: 3.16 ± 0.06 eV per atom, from free atoms that are calculated in the same way, without zero-point motion.", "r²SCAN itself gives 3.19 eV per atom, so the correction by AFQMC is −0.03 ± 0.06.", "That correction is no more than its error, so it doesn't settle whether the two methods disagree.", "On the same structure, Hartree–Fock gives 2.47 eV per atom, and with the RPA's correlation on its orbitals it gives 3.03. The walk adds 0.13 to that, since the RPA overstates the free atoms' correlation more than the crystal's. So correlation gives 22 ± 1% of the cohesive energy."], "on_the_method": {"uncertainty_of_the_calculation": {"cohesive energy": "0.06 eV per atom"}}}, "run_times": {"this_calculation": ["Our DFT code, PBEsol ground state (12 atoms, 18 k-points): 1 s on 4 vCPUs (AMD EPYC).", "Our DFT code, free-projection AFQMC energy with its PBEsol orbitals, 2 runs (1 k-point): 7.7 min (24 atoms, 56 correlated electrons, 182 orbitals, statistical error of 0.3 meV per atom) and 8.3 min (12 atoms, 28 correlated electrons, 322 orbitals, statistical error of 0.4 meV per atom) on 32 vCPUs.", "Our DFT code, free-projection AFQMC energy with its PBEsol orbitals, 2 runs (12 atoms, 1 k-point, 28 correlated electrons): 86 s (91 orbitals, statistical error of 0.3 meV per atom) and 2.8 min (168 orbitals, statistical error of 0.4 meV per atom) on 16 vCPUs."]}}